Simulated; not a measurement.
{"formula": "Nb3Co8Al", "space_group": "R3m", "property": "magnetocrystalline anisotropy and orbital moments", "method": {"name": "r²SCAN with spin–orbit coupling, in the projected form, by second variation, summed by tetrahedra, without the spins' canting", "program": "dft", "known_error": "On 20 ferromagnetic metals in our tests, given their measured structures and orders, it had the measured easy direction for 16 and the anisotropy constant within a factor of two for 10, but another order can reverse its sign. r²SCAN has no unique form for spins that can tilt. On 60 random magnets with small cells, in the DFT code but with smearing, older PAW data and coarser k-meshes, the spin–orbit part in its multicollinear form, which we trust less, differed from the projected form's by a median of 21%, and had the other sign for 6."}, "notes": ["The anisotropy is for 0 K, and includes the dipolar energy. We haven't tested the orbital moments against measurements.", "An element's sites are numbered as they come in the structure.", "The remaining notes are on the crystal's structure and ground state.", "r²SCAN puts the magnetic metals Cr, Fe and Co too low in energy beside many of their compounds, so one that has been made can seem unstable, most of all where that element is among its competing phases.", "r²SCAN can give a metal moments that are too large, or that the real one lacks, and can choose the wrong order."], "caution": "Some of these results are doubtful; see the notes after them.", "values": {"anisotropy_constant_MJ_per_m3": -0.012, "anisotropy_energy_meV_per_magnetic_atom": -0.0015, "easy_plane_at_right_angles_to": "c", "direction_is_clear_of_the_k_point_error": false, "spin_magnetisation_T": 0.98, "orbital_moments_μB": {"spins along c": {"Nb1": -0.015, "Nb2": 0.004, "Nb3": 0.01, "Co1": 0.08, "Co2": 0.102, "Co3": 0.069, "Co4": 0.08}, "spins along a": {"Nb1": -0.008, "Nb2": -0.002, "Nb3": 0.015, "Co1": 0.069, "Co2": 0.075, "Co3": 0.082, "Co4": 0.082}}}, "structure": {"cell": {"a": 4.772, "c": 23.302}, "sites": [["Nb", "3a", 0, 0, 0], ["Nb", "3a", 0, 0, 0.1236], ["Nb", "3a", 0, 0, 0.4984], ["Co", "3a", 0, 0, 0.3116], ["Co", "3a", 0, 0, 0.8119], ["Co", "9b", 0.1677, 0.8323, 0.3936], ["Co", "9b", 0.1655, 0.8345, 0.8959], ["Al", "3a", 0, 0, 0.6241]], "relaxed_in": "r²SCAN", "starting_structure": "a calculated one from the Materials Project"}, "ground_state": {"method": "r²SCAN", "program": "dft", "energy_above_hull_meV_per_atom": 83, "magnetic_order": "ferromagnetic"}, "notes_on_the_results": {"notes": ["Spin–orbit coupling is added to the collinear state by second variation. In r²SCAN the spin moments within atomic spheres are Nb1 −0.14, Nb2 0.37, Nb3 0.17, Co1 1.67, Co2 1.65, Co3 1.58, Co4 1.75 μB. The magnetic atoms are taken to be those of Co1, Co2, Co3 and Co4.", "The spins come out lying in the plane at right angles to c. Along c they cost 0.0015 meV per magnetic atom more, so K = −0.012 MJ/m³, to within about 0.047 from the k-points and how they are summed. K is too near its error, so which direction is easier isn't settled.", "In meV per magnetic atom, the energy along a less that along c is made of −0.0124 from spin–orbit coupling in second variation with smearing, +0.0111 from removing the smearing and −0.0002 from the dipolar fields between the atoms (without a sample's shape). Half the change in each element's spin–orbit energy is Nb −0.0119, Co −0.0010, Al +0.0000. That splits what two elements cause together equally between them, and would add up to the first part if second order were exact. The shares leave out what removing the smearing adds, so they are at best a rough guide to which element causes the anisotropy.", "Orbital moments are means over a site's atoms, projected on orthogonalised (Löwdin) atomic orbitals, in second variation, and positive where parallel to the atom's spin.", "The anisotropy field 2|K|/M would be 0.0314 T, but no field, magnetic hardness or energy product is given as a value, since K's sign isn't settled.", "The dipolar part is summed over the spin density of the run without spin–orbit coupling. It leaves out each atom's field on itself, taking an atom to be all the points that lie nearest to it.", "In its projected form, r²SCAN sees the spin density only along the direction that is being tested, so a tilt of the spins away from that direction has no exchange field. Symmetry lets the spins cant when they lie along some of these directions. The projected form leaves out the energy of that canting, which can exceed the whole anisotropy, and reverse its sign.", "The finest k-mesh has 6,912 points. The directions' energies are summed on it by tetrahedra, which have no smearing but converge more slowly with the k-mesh. The density, the spin and orbital moments and the elements' shares have a Gaussian smearing of 0.1 eV. The PAW data and the cutoff, of 561 eV, are the defaults of the DFT code."]}, "run_times": {"this_property": ["r²SCAN single point (12 atoms, 256 k-points, spin-polarised): 36 s on 4 vCPUs (Intel Xeon).", "NumPy and SciPy, dipolar sum over the spin density: 5 s on 4 vCPUs (Intel Xeon).", "r²SCAN single point with force-theorem magnetic anisotropy, continued from the converged state, 2 runs (12 atoms, 256 k-points, spin-polarised): 7.0 min (2,048-point k-mesh for the non-self-consistent bands) and 18 min (6,912-point k-mesh for the non-self-consistent bands) on 4 vCPUs (Intel Xeon).", "Together these used 1.7 vCPU-hours."]}}